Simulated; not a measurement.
{"formula": "Pd5Sb2Se2", "space_group": "C2/m", "property": "Mössbauer parameters", "of": {"nucleus": "121Sb"}, "method": {"name": "r²SCAN", "program": "dft", "known_error": "In our tests its isomer shifts missed 16 measured ones by 0.5 mm/s on average, and its quadrupole couplings missed 83 measured ones of various elements, three of them Sb's, by 10% in the median."}, "notes": ["The parameters are for atoms at rest. Velocities are for the γ ray of 37.13 keV. The coupling is eQVzz, for the ground level's tabulated quadrupole moment Q of −543 mb (Stone, IAEA, INDC(NDS)-0833, 2021).", "The isomer shift is against InSb, from the density at the nucleus by a straight line that is fitted to the measured shifts of 16 sites. In our tests that line put InSb itself at +0.47 mm/s, and not at zero. How well it ranks similar crystals hasn't been tested.", "Spin–orbit coupling is left out, which can move the gradients at and beside Sb. In our tests it moved some heavy elements' by next to nothing, and Bi's in Bi₂Se₃ by over half.", "Where the asymmetry is near 1, the signs and Vzz's axis say little."], "values": {"sites": {"Sb": {"isomer_shift_mm_per_s": -0.51, "quadrupole_coupling_mm_per_s": 2.62, "Vzz_1e21_V_per_m2": -5.98, "asymmetry": 0.88, "Vzz_axis": "towards a neighbouring Pd"}}}, "structure": {"cell": {"a": 12.934, "b": 4.004, "c": 8.406, "beta": 124.11}, "sites": [["Pd", "2a", 0, 0, 0], ["Pd", "4i", 0.0963, 0, 0.766], ["Pd", "4i", 0.4059, 0, 0.7086], ["Sb", "4i", 0.3483, 0, 0.976], ["Se", "4i", 0.1392, 0, 0.5064]], "relaxed_in": "r²SCAN", "starting_structure": "a calculated one from the Alexandria database"}, "ground_state": {"method": "r²SCAN", "program": "dft", "energy_above_hull_meV_per_atom": 120, "magnetic_order": "none"}, "notes_on_the_results": {"notes": ["By Löwdin's projections, Sb's valence shell holds 1.67 s and 3.18 p electrons, of which the p orbital along the axis of Vzz holds 1.09 electrons, and the two across it 1.05 each on average. These counts move charge from anions to cations, so they compare only between sites with like neighbours, and to about 0.03 electron. In our tests an imbalance of under 0.2 electron followed the gradient poorly. In a few test crystals an s electron was worth about −19 mm/s of shift, and a p electron +1."]}, "run_times": {"this_property": ["r²SCAN single point with electric field gradients, 2 runs (9 atoms): 26 s (1,080 k-points) and 37 s (2,304 k-points) on 16 vCPUs.", "r²SCAN single point (9 atoms, 480 k-points): 22 s on 16 vCPUs (Intel Xeon).", "Together these used 23 vCPU-minutes."]}}